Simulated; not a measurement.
{"formula": "SrEuVO2Br2", "space_group": "I4mm", "property": "band gap", "method": {"name": "HSE06, without phonons or spin–orbit coupling", "program": "our DFT code", "known_error": "In our tests on three rock-salt chalcogenides of divalent europium, HSE06's gap was 1 to 1.5 eV narrower than the measured one, and we have no test on its other compounds."}, "notes": ["The least direct gap is taken within one spin.", "Whether the gap is direct is judged in the zone of the magnetic cell, which is twice as large as the crystal's primitive cell and folds its bands.", "With divalent europium this gap depends on the code: VASP's is usually about 0.3 eV narrower than our DFT code's.", "HSE06 can hold up moments and open a false gap in a compound that is really a metal, as many with one d electron or a mixed valence are.", "HSE06 with spin–orbit coupling isn't set up here for magnets.", "The remaining notes are on the crystal's structure and ground state.", "r²SCAN can make the volume of a compound of divalent Eu 5% too small.", "r²SCAN puts europium's filled 4f states too high, so the real gap may be much wider than r²SCAN's.", "r²SCAN+U can choose the wrong magnetic order, or give one to a crystal that really has none."], "caution": "The crystal's structure or ground state is in some doubt; see the notes after the results.", "structure": {"cell": {"a": 4.167, "c": 16.037}, "sites": [["Sr", "2a", 0, 0, 0], ["Eu", "2a", 0, 0, 0.1964], ["V", "2a", 0, 0, 0.6], ["O", "4b", 0, 0.5, 0.0995], ["Br", "2a", 0, 0, 0.4241], ["Br", "2a", 0, 0, 0.773]], "relaxed_in": "r²SCAN+U (U = 1 eV on V)", "starting_structure": "a calculated one from the Open Quantum Materials Database"}, "values": {"band_gap_eV": 1.97, "gap_type": "indirect", "least_direct_gap_eV": 2.39, "band_gap_with_spin_orbit_eV": null, "sizes_of_the_largest_moments_within_atomic_spheres_μB": {"Eu": 6.82, "V": 2.12}}, "ground_state": {"method": "r²SCAN+U", "program": "our DFT code", "energy_above_hull_meV_per_atom": 102, "band_gap_eV": 0.88, "magnetic_order": "ferrimagnetic", "kind_of_order_is_decided_in_this_method": false}, "notes_on_the_results": {"notes": ["Both edges belong to the majority spin.", "The remaining notes are on the crystal's structure and ground state.", "The lowest calculated mixture of competing phases rests on the fitted energy of V, with which that metal's compounds are usually off by 0.1 eV for each of its atoms, and seldom by over 0.3. Alloys and other metal-rich compounds of V are left out in r²SCAN+U, and one of them might lower the mixture.", "Going by its formulas, the lowest mixture of competing phases holds more trivalent Eu than the crystal does. r²SCAN binds that ion too weakly, and so puts the crystal too low against that mixture.", "The magnetic order is undecided, since the lowest states are too close to rank with confidence.", "The gap depends on the order: in r²SCAN+U and on the same k-points, another state, with opposed spins and no net moment, has a gap that is 0.14 eV wider.", "The magnetic order is in doubt, since the runs that ranked the orders may have filled the orbitals differently."]}, "run_times": {"this_property": ["Our DFT code, HSE06 single point with band energies (14 atoms, 36 k-points, bands at 4 k-points, spin-polarised): 48 s on 16 vCPUs (AMD EPYC)."]}}